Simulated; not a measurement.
{"formula": "TiO", "space_group": "C2/m", "property": "vacancy", "of": {"defect": "Ti vacancy", "charge": 0}, "method": {"name": "r²SCAN+U (U = 1.4 eV on Ti) supercell, relaxed in a fixed cell", "program": "dft"}, "notes": ["Those differ slightly, which adds to the error of any difference between the runs, and can by itself fail a check.", "Only the neutral defect was calculated, though in a crystal with a gap a charged one may cost less.", "An element's sites are numbered in the order in which the structure lists them.", "The remaining notes are on the crystal's structure and ground state.", "A real form can lie above another if it is made at high pressure or temperature. DFT can also misrank two forms, as r²SCAN puts rutile above anatase, and hcp Co above bcc.", "r²SCAN+U can choose the wrong magnetic order, or give one to a crystal that really has none.", "A U can give moments to a compound with one d electron that really has none, as it does the metal SrVO₃, and VO₂, whose ions really pair."], "caution": "The crystal's structure or ground state is in some doubt; see the notes after the results.", "values": {"formation_energy_with_its_atom_put_in_its_element_eV": null, "element_as": null, "change_of_net_moment_muB": null}, "structure": {"cell": {"a": 9.487, "b": 4.188, "c": 5.884, "beta": 107.88}, "sites": [["Ti", "2a", 0, 0, 0], ["Ti", "4i", 0.3375, 0, 0.6697], ["Ti", "4i", 0.3565, 0, 0.1693], ["O", "2d", 0, 0.5, 0.5], ["O", "4i", 0.1753, 0, 0.3234], ["O", "4i", 0.1778, 0, 0.8497]], "relaxed_in": "r²SCAN+U (U = 1.4 eV on Ti)", "starting_structure": "a measured one from the Crystallography Open Database"}, "ground_state": {"method": "r²SCAN+U", "program": "dft", "energy_above_hull_meV_per_atom": 19, "magnetic_order": "antiferromagnetic"}, "notes_on_the_results": {"notes": ["Its energy isn't settled. It changes the moments of atoms over 5.1 Å away by up to 0.6 μB, so the supercell has left the crystal's magnetic state. In a supercell of 100 atoms that repeats every 9.5 Å, the calculation gave 1.25 eV for the vacancy on Ti1, against Ti's fitted energy. The cell's net moment changed by 3.96 μB. A lone vacancy's energy in this crystal may be very different, so nothing here counts as a value. A learned potential (PET-OMat) gave DFT its first guess. 16 further starting structures for DFT had a new bond or two between the vacancy's anions. One of those gave the lowest form, though those anions moved apart again.", "The remaining notes are on the crystal's structure and ground state.", "Another structure of this formula, one from the Materials Project in space group P-62m, lies 6 meV per atom below the crystal.", "The lowest calculated mixture of competing phases rests on the fitted energy of Ti, with which that metal's compounds are usually off by 0.1 eV for each of its atoms, and seldom by over 0.3. Alloys and other metal-rich compounds of Ti are left out in r²SCAN+U, and one of them might lower the mixture."]}, "run_times": {"this_property": ["The learned potential PET-OMat, relaxations of a supercell with a vacancy (99 atoms, 3 defect positions): 81 s on 16 vCPUs (AMD EPYC).", "r²SCAN+U relaxation in a fixed cell (99 atoms, 20 k-points, spin-polarised, 6 steps): 66 min on 16 vCPUs (AMD EPYC).", "r²SCAN+U relaxation in a fixed cell, 19 runs (20 k-points, spin-polarised): from 5.0 min (99 atoms, 10 steps) to 47 min (99 atoms, 17 steps) on 16 vCPUs (AMD EPYC), summing to 7.5 h.", "r²SCAN+U single point, 6 runs (spin-polarised): from 12 s (20 atoms, 100 k-points) to 26 min (99 atoms, 144 k-points) on 16 vCPUs (AMD EPYC), summing to 41 min.", "r²SCAN+U single point, 3 runs (99 atoms, 144 k-points, spin-polarised): 12 min to 1.7 h each on 32 vCPUs, summing to 2.3 h.", "Together these used 223 vCPU-hours.", "Its runs, timed or not, include those on the perfect crystal, but not any shared ones behind its element's energy."]}}